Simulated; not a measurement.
{"formula": "Ti4Ni3Rh", "space_group": "R-3m", "property": "magnetic ground state among collinear orders", "method": {"name": "r²SCAN", "program": "dft", "known_error": "On metals with no moment on V to Ni or in an f shell in our tests, it told rightly whether a magnet has a net moment or is an antiferromagnet in 4 of 7, gave moments to 7 of 18 that have no magnetic order, and made weak magnets' moments several times too large. Its competing phases and elements may have used any of our builds. Put on one zero, their energies agreed within 0.13 meV per atom in nine of ten, but about one magnetic run in fifty ended in another state."}, "notes": ["The moments are spins alone, and a site's is that within a sphere whose radius is about 0.4 of its atom's shortest bond.", "A label such as Ti1 counts that element's sites, in the structure's order.", "The polarisation is averaged over about 0.1 eV.", "Moments that are too large can reverse the polarisation's sign, as they do in iron.", "In our tests r²SCAN made most magnetic metals' net moments too large, a few by over half. A weak moment can be several times too large, and even a large one may not be real."], "caution": "Some of these results are doubtful; see the notes after them.", "values": {"magnetic_order": "ferromagnetic", "kind_of_order_is_decided_in_this_method": false, "net_moment_μB_per_formula_unit": 1.61, "magnetisation_T": 0.17, "site_moments_μB": {"Ti1": 0.04, "Ti2": 0.46, "Ni1": -0.08, "Ni2": 0.18}, "spin_polarisation_at_fermi_level_percent": 37, "list_of_orders": [{"order": "spins opposed in none of the Ti2–Ti2 pairs at 2.90 Å, all of the Ni2–Ni2 pairs at 3.97 Å and all of the Ti2–Ti2 pairs at 5.47 Å", "energy_meV_per_magnetic_atom": -1.3}, {"order": "parallel spins", "energy_meV_per_magnetic_atom": 0}, {"order": "spins opposed in 1/3 of the Ti2–Ti2 pairs at 2.90 Å and none at 5.47 Å (0.1 μB on Ni)", "energy_meV_per_magnetic_atom": 9.9}]}, "structure": {"cell": {"a": 4.256, "c": 21.025}, "sites": [["Ti", "6c", 0, 0, 0.1198], ["Ti", "6c", 0, 0, 0.3698], ["Ni", "3a", 0, 0, 0], ["Ni", "6c", 0, 0, 0.2408], ["Rh", "3b", 0, 0, 0.5]], "relaxed_in": "r²SCAN", "starting_structure": "a calculated one from the Alexandria database"}, "ground_state": {"method": "r²SCAN", "program": "dft", "energy_above_hull_meV_per_atom": 64}, "notes_on_the_results": {"notes": ["By their coarse meshes of k-points, the list's energies can be several meV off.", "In a separate calculation of its elastic constants at 0 K, a strain lowered the structure's energy, so it came out mechanically unstable. These values are for it undistorted.", "The magnetic order is undecided, since the lowest states are too close to rank with confidence. One of them has opposed spins and no net moment, and the values are for another.", "No state is clearly lower than this one, of those found from 19 collinear starts. The list's distances and energies, per magnetic atom, are from rougher runs with fewer k-points, on the structure relaxed from parallel spins. With the two compared states relaxed and with the full k-points, the best other state lies 0.4 meV per magnetic atom lower. That is so slight that parallel spins are shown by convention. The list leaves out further states, from +10.5 up. The atoms that count as magnetic here are half of the Ti."]}}